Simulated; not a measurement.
{"material": "Fd-3m YRh₂(111) on I4/mmm Pt₂Si(101)", "family": "joints between two conductors", "design": {"substrate": "Pt2Si", "film": "YRh2", "fit": 1}, "method": "One abrupt interface between two stoichiometric slabs in vacuum, at 0 K, with the film strained to the substrate. Indices are on the axes of each space group's standard setting. Each crystal was relaxed beforehand in r²SCAN+rVV10 in VASP. The learned potential PET-MAD ranked its faces and endings, and with D3 chose the arrangement, and but for magnetic metals and some other magnets set the film's thinning and inner displacements and each slab's far face, which DFT holds as they are. r²SCAN+rVV10 in our DFT code (PAW, 480 eV, dipole correction) relaxed up to 6 Å on each side of the interface, and the same atoms of each slab alone, for up to three pairs of endings. The values are those of the pair with the highest work of separation less the cost of its two cuts, which is the potential's less what the bare slabs gain in DFT.", "check_against_measurements": {"summary": "The works were compared with published values for 30 pairs. The 6 pairs of solid elements, whose values rest on estimated surface energies, were 0.27 J/m² off (root mean square), but the 24 of a metal on a carbide, nitride or boride, mostly measured as liquid drops and then raised by 28% (the median by which the solid metals' calculated surface energies exceed their liquids' measured surface tensions), were 1.3 J/m² too high on average, and their differences hardly beat predicting none (1.15 against 1.26 J/m²). The work functions of 41 faces, nearly all of elements, were 0.31 eV off, and 0.11 eV too low on average. Works between other compounds, and the distance, are unchecked. About a fifth of the library was added after this comparison: most of its magnets, ordered alloys and semimetals, every crystal of over 24 atoms, and those with Pr, Nd or a noble gas.", "properties": {"work of separation": {"bar": "missed, with an error in a change of 1.18 J/m², against a bar of 0.45 and 1.44 for predicting no change", "least_change_taken_as_resolved": "1.45 J/m²"}, "contact potential": {"bar": "missed, with an error in a change of 0.41 eV, against a bar of 0.30 and 0.82 for predicting no change", "least_change_taken_as_resolved": "0.45 eV"}}}, "warnings": ["Nothing tests how far the two crystals would react in time, or whether this interface could be grown. Other faces, endings or oxygen contents can give very different values."], "substrate": {"formula": "Pt2Si", "space_group": "I4/mmm", "lattice_lengths_A": [3.938, 3.938, 5.954], "face": "(101)", "cells_in_the_ending": 1, "outer_planes_before_relaxing": "Pt, Si at 0.8 Å, Pt at 1.6 Å", "on_the_relaxed_bare_face": "each element's outermost atom lies at a depth of 0.0 Å for Pt and 0.5 Å for Si", "bare_work_function_eV": 5.03}, "film": {"formula": "YRh2", "space_group": "Fd-3m", "lattice_lengths_A": [7.482, 7.482, 7.482], "face": "(111)", "cells_in_the_ending": 1, "outer_planes_before_relaxing": "Y, Rh at 0.5 Å, Y at 1.1 Å, Rh₃ at 2.7 Å", "on_the_relaxed_bare_face": "each element's outermost atom lies at a depth of 0.0 Å for Y and 0.5 Å for Rh", "note": "The lattice lengths are the unstrained crystal's, and the bare levels the strained film's.", "bare_work_function_eV": 3.65}, "fit": "4 cells of YRh₂(111) on 7 of Pt₂Si(101), with [1-10] along [15-1], in 98.4 Å² and 156 atoms; the film is strained by +3.1% and −1.5% in the plane and −0.5% along its normal", "values": {"work_of_separation_J_per_m2": 3.38, "shortest_distance_across_A": 2.52, "contact_potential_eV": -1.38}, "standard_errors": {}, "definitions": {"work_of_separation_J_per_m2": "The energy to part the interface into two relaxed slabs, with the film still strained.", "shortest_distance_across_A": "The shortest distance between an atom of the substrate and one of the film.", "contact_potential_eV": "The film's work function less the substrate's, on the bare faces that join."}, "search": ["the learned potential PET-MAD, with D3's dispersion, relaxed 48 placings of 3 pairs of endings, and has a work of separation of 3.56 J/m² for this one", "Pt₂Si ends, before relaxing and in one cell of its face, in Pt, Si at 0.8 Å, Pt at 1.6 Å", "YRh₂ ends, before relaxing and in one cell of its face, in Y, Rh at 0.5 Å, Y at 1.1 Å, Rh₃ at 2.7 Å"], "other_endings": ["in the same DFT with YRh₂ ending in Rh, Y at 0.5 Å, Rh₃ at 2.2 Å, which ranks 0.29 J/m² behind: contact potential −1.66 eV and work of separation 3.06 J/m², with a bare work function of 3.37 eV for YRh₂ and Rh–Si nearest across (its joined cell's furthest atom, of Y, moved 0.79 Å)", "in the same DFT with YRh₂ ending in Y, Rh₃ at 1.6 Å, which ranks 0.44 J/m² behind: contact potential −2.61 eV and work of separation 2.88 J/m², with a bare work function of 2.42 eV for YRh₂ and Rh–Si nearest across (its joined cell's furthest atom, of Si, moved 2.37 Å; less sure, for a rearranged joined cell and the start of a reaction or of mixing)"], "bonding": "shortest distance across 2.52 Å (Rh–Si, the film's atom first); contacts within 1.17 times their covalent radii and 0.7 Å of both atoms' shortest: Rh–Si 3.0 per nm² at 2.52–2.59 Å, Rh–Pt 7.1 per nm² at 2.65–3.23 Å, Y–Pt 22.4 per nm² at 2.70–3.38 Å, Y–Si 9.1 per nm² at 2.87–3.50 Å", "structure": {"cell_A": [[-9.845, 3.569, 0.0], [-7.876, -7.139, 0.0], [0.0, 0.0, 38.4]], "symbols": "Pt Si Pt Pt Si Pt Pt Si Pt Pt Si Pt Pt Si Pt Pt Si Pt Pt Si Pt Pt Si Pt Pt Si Pt Pt Si Pt Pt Si Pt Pt Si Pt Pt Si Pt Pt Si Pt Pt Si Pt Pt Si Pt Pt Si Pt Pt Si Pt Pt Si Pt Pt Si Pt Pt Si Pt Pt Si Pt Pt Si Pt Pt Si Pt Pt Si Pt Pt Si Pt Pt Si Pt Pt Si Pt Rh Rh Rh Y Rh Y Rh Rh Rh Y Rh Y Rh Rh Rh Y Rh Y Rh Rh Rh Y Rh Y Rh Rh Rh Y Rh Y Rh Rh Rh Y Rh Y Rh Rh Rh Y Rh Y Rh Rh Rh Y Rh Y Rh Rh Rh Y Rh Y Rh Rh Rh Y Rh Y Rh Rh Rh Y Rh Y Rh Rh Rh Y Rh Y", "substrate_atoms": 84, "positions_from_the_learned_potential_A": [[-11.82, -1.98, 7.3], [-9.85, -3.19, 7.77], [-9.85, -0.78, 8.74], [-9.85, -3.15, 10.31], [-9.85, -0.8, 11.14], [-11.81, -2.02, 11.95], [-9.84, -0.93, 13.59], [-11.79, -2.12, 14.38], [-9.85, -3.39, 15.23], [-11.87, -2.14, 16.77], [-13.79, -3.37, 17.49], [-9.87, -1.13, 18.28], [-9.85, 1.59, 7.3], [-7.88, 0.38, 7.77], [-7.88, 2.79, 8.74], [-7.88, 0.42, 10.31], [-7.88, 2.77, 11.14], [-9.84, 1.55, 11.95], [-7.88, 2.64, 13.59], [-9.87, 1.43, 14.43], [-7.9, 0.24, 15.22], [-9.99, 1.42, 16.92], [-11.92, 0.18, 18.02], [-7.76, 2.48, 18.4], [-7.88, -1.98, 7.3], [-5.91, -3.19, 7.77], [-5.91, -0.78, 8.74], [-5.91, -3.15, 10.31], [-5.91, -0.8, 11.14], [-7.88, -2.02, 11.95], [-5.91, -0.93, 13.59], [-7.88, -2.15, 14.38], [-5.87, -3.35, 15.23], [-7.87, -2.14, 16.74], [-9.79, -3.43, 17.69], [-6.0, -0.84, 18.25], [-5.91, 1.59, 7.3], [-3.94, 0.38, 7.77], [-11.82, -4.35, 8.74], [-3.94, 0.42, 10.31], [-11.81, -4.37, 11.14], [-5.91, 1.55, 11.95], [-11.81, -4.5, 13.59], [-5.89, 1.41, 14.38], [-3.9, 0.21, 15.25], [-5.85, 1.44, 16.75], [-7.99, 0.25, 17.67], [-11.78, -4.4, 18.4], [-3.94, -1.98, 7.3], [-11.82, 0.38, 7.77], [-1.97, -0.78, 8.74], [-11.81, 0.42, 10.31], [-1.97, -0.8, 11.14], [-3.94, -2.02, 11.95], [-1.97, -0.93, 13.59], [-3.92, -2.13, 14.43], [-11.83, 0.22, 15.25], [-3.82, -2.07, 16.91], [-5.83, -3.2, 17.68], [-1.95, -0.95, 18.76], [-9.85, -5.55, 7.3], [-7.88, -6.76, 7.77], [-7.88, -4.35, 8.74], [-7.88, -6.72, 10.31], [-7.88, -4.37, 11.14], [-9.84, -5.59, 11.95], [-7.88, -4.5, 13.59], [-9.84, -5.72, 14.43], [-7.89, -6.98, 15.25], [-9.78, -5.83, 16.91], [-3.9, 0.33, 17.93], [-7.71, -4.47, 18.26], [-15.75, -1.98, 7.3], [-13.78, -3.19, 7.77], [-13.78, -0.78, 8.74], [-13.78, -3.15, 10.31], [-13.78, -0.8, 11.14], [-15.75, -2.02, 11.95], [-13.78, -0.93, 13.59], [-15.79, -2.15, 14.38], [-13.78, -3.35, 15.11], [-15.78, -2.25, 16.75], [-7.79, -6.95, 17.97], [-13.96, -1.07, 18.41], [-14.16, -0.66, 31.1], [-16.14, -2.47, 31.1], [-6.79, -3.32, 31.1], [-8.75, -5.12, 29.96], [-5.82, -4.54, 29.04], [-16.66, -3.95, 28.6], [-7.34, -4.86, 26.97], [-9.29, -6.62, 26.97], [-14.69, -2.21, 26.97], [-8.81, 3.17, 25.33], [-8.88, -5.04, 24.78], [-5.91, -4.6, 24.26], [-10.46, -5.46, 22.74], [-8.47, -3.63, 22.5], [-7.93, -6.3, 22.78], [-6.14, -4.64, 20.95], [-4.06, 0.87, 20.34], [-9.37, -5.33, 20.21], [-9.24, -2.45, 31.1], [-11.22, -4.26, 31.1], [-11.71, -1.54, 31.1], [-13.67, -3.34, 29.96], [-10.74, -2.76, 29.04], [-11.73, -5.74, 28.6], [-12.26, -3.08, 26.97], [-14.21, -4.84, 26.97], [-9.77, -3.99, 26.97], [-3.89, 1.39, 25.33], [-13.76, -3.4, 24.73], [-10.82, -2.78, 24.24], [-15.31, -3.56, 22.6], [-13.15, -1.92, 22.62], [-12.89, -4.72, 22.6], [-10.66, -2.48, 20.91], [-17.09, -3.67, 20.4], [-13.77, -3.41, 20.32], [-10.22, 2.91, 31.1], [-12.2, 1.1, 31.1], [-2.85, 0.25, 31.1], [-4.81, -1.55, 29.96], [-1.88, -0.97, 29.04], [-12.72, -0.38, 28.6], [-3.4, -1.29, 26.97], [-5.35, -3.05, 26.97], [-10.75, 1.36, 26.97], [-12.75, -0.4, 25.33], [-4.95, -1.7, 24.78], [-1.96, -1.02, 24.55], [-6.37, -2.06, 22.51], [-4.47, -0.2, 22.76], [-3.87, -2.94, 22.73], [-1.98, -0.98, 21.64], [-7.82, -2.23, 20.23], [-4.54, -2.0, 20.21], [-5.3, 1.12, 31.1], [-7.28, -0.69, 31.1], [-7.77, 2.03, 31.1], [-9.73, 0.23, 29.96], [-6.8, 0.81, 29.04], [-7.8, -2.17, 28.6], [-8.33, 0.49, 26.97], [-10.27, -1.27, 26.97], [-5.83, -0.42, 26.97], [-7.83, -2.18, 25.33], [-9.69, 0.17, 24.78], [-6.85, 0.76, 24.26], [-11.22, -0.1, 22.77], [-9.26, 1.78, 22.75], [-8.72, -0.93, 22.5], [-6.71, 0.54, 20.93], [-12.39, -0.34, 20.42], [-9.76, 0.75, 20.23]], "relaxed_positions_A": [[-11.82, -1.98, 7.3], [-9.85, -3.19, 7.77], [-9.85, -0.78, 8.74], [-9.85, -3.15, 10.31], [-9.85, -0.8, 11.14], [-11.81, -2.02, 11.95], [-9.84, -0.93, 13.59], [-11.79, -2.12, 14.39], [-9.86, -3.39, 15.24], [-11.88, -2.12, 16.78], [-13.8, -3.35, 17.5], [-9.88, -1.07, 18.23], [-9.85, 1.59, 7.3], [-7.88, 0.38, 7.77], [-7.88, 2.79, 8.74], [-7.88, 0.42, 10.31], [-7.88, 2.77, 11.14], [-9.84, 1.55, 11.95], [-7.88, 2.64, 13.59], [-9.86, 1.43, 14.43], [-7.9, 0.26, 15.23], [-9.97, 1.46, 16.92], [-11.93, 0.2, 18.07], [-7.75, 2.5, 18.43], [-7.88, -1.98, 7.3], [-5.91, -3.19, 7.77], [-5.91, -0.78, 8.74], [-5.91, -3.15, 10.31], [-5.91, -0.8, 11.14], [-7.88, -2.02, 11.95], [-5.91, -0.93, 13.59], [-7.88, -2.15, 14.38], [-5.86, -3.34, 15.24], [-7.87, -2.14, 16.74], [-9.81, -3.4, 17.71], [-5.98, -0.84, 18.2], [-5.91, 1.59, 7.3], [-3.94, 0.38, 7.77], [-11.82, -4.35, 8.74], [-3.94, 0.42, 10.31], [-11.81, -4.37, 11.14], [-5.91, 1.55, 11.95], [-11.81, -4.5, 13.59], [-5.89, 1.4, 14.38], [-3.91, 0.21, 15.26], [-5.84, 1.47, 16.77], [-7.98, 0.28, 17.68], [-11.8, -4.36, 18.43], [-3.94, -1.98, 7.3], [-11.82, 0.38, 7.77], [-1.97, -0.78, 8.74], [-11.81, 0.42, 10.31], [-1.97, -0.8, 11.14], [-3.94, -2.02, 11.95], [-1.97, -0.93, 13.59], [-3.92, -2.13, 14.43], [-11.82, 0.23, 15.26], [-3.82, -2.09, 16.92], [-5.85, -3.21, 17.71], [-1.95, -0.96, 18.8], [-9.85, -5.55, 7.3], [-7.88, -6.76, 7.77], [-7.88, -4.35, 8.74], [-7.88, -6.72, 10.31], [-7.88, -4.37, 11.14], [-9.84, -5.59, 11.95], [-7.88, -4.5, 13.59], [-9.84, -5.72, 14.44], [-7.9, -6.95, 15.25], [-9.81, -5.83, 16.92], [-3.9, 0.35, 18.0], [-7.75, -4.48, 18.23], [-15.75, -1.98, 7.3], [-13.78, -3.19, 7.77], [-13.78, -0.78, 8.74], [-13.78, -3.15, 10.31], [-13.78, -0.8, 11.14], [-15.75, -2.02, 11.95], [-13.78, -0.93, 13.59], [-15.79, -2.14, 14.38], [-13.78, -3.34, 15.12], [-15.77, -2.23, 16.77], [-7.8, -6.95, 17.99], [-13.96, -1.06, 18.43], [-14.18, -0.65, 31.14], [-16.16, -2.46, 31.14], [-6.81, -3.31, 31.14], [-8.77, -5.11, 30.0], [-5.84, -4.53, 29.08], [-16.68, -3.94, 28.65], [-7.36, -4.85, 27.01], [-9.31, -6.61, 27.01], [-14.71, -2.19, 27.01], [-8.83, 3.18, 25.37], [-8.89, -5.01, 24.83], [-5.92, -4.58, 24.27], [-10.45, -5.46, 22.78], [-8.48, -3.63, 22.53], [-7.94, -6.29, 22.82], [-6.2, -4.61, 20.9], [-4.08, 0.98, 20.44], [-9.37, -5.34, 20.22], [-9.26, -2.44, 31.14], [-11.24, -4.25, 31.14], [-11.73, -1.53, 31.14], [-13.69, -3.33, 30.0], [-10.76, -2.75, 29.08], [-11.75, -5.73, 28.65], [-12.28, -3.07, 27.01], [-14.23, -4.82, 27.01], [-9.79, -3.98, 27.01], [-3.91, 1.4, 25.37], [-13.75, -3.38, 24.8], [-10.83, -2.77, 24.24], [-15.31, -3.53, 22.65], [-13.16, -1.89, 22.68], [-12.89, -4.68, 22.66], [-10.65, -2.42, 20.85], [-17.04, -3.7, 20.48], [-13.77, -3.38, 20.37], [-10.24, 2.92, 31.14], [-12.22, 1.11, 31.14], [-2.87, 0.26, 31.14], [-4.83, -1.54, 30.0], [-1.9, -0.96, 29.08], [-12.74, -0.37, 28.65], [-3.42, -1.28, 27.01], [-5.37, -3.04, 27.01], [-10.77, 1.38, 27.01], [-12.77, -0.39, 25.37], [-4.97, -1.67, 24.83], [-1.97, -1.01, 24.6], [-6.38, -2.03, 22.56], [-4.49, -0.19, 22.79], [-3.89, -2.9, 22.78], [-1.99, -0.96, 21.66], [-7.81, -2.2, 20.21], [-4.55, -1.93, 20.21], [-5.32, 1.13, 31.14], [-7.3, -0.68, 31.14], [-7.79, 2.04, 31.14], [-9.75, 0.24, 30.0], [-6.82, 0.82, 29.08], [-7.82, -2.16, 28.65], [-8.35, 0.5, 27.01], [-10.29, -1.25, 27.01], [-5.85, -0.41, 27.01], [-7.85, -2.17, 25.37], [-9.69, 0.17, 24.83], [-6.87, 0.78, 24.28], [-11.23, -0.07, 22.79], [-9.28, 1.79, 22.8], [-8.75, -0.9, 22.53], [-6.72, 0.54, 20.9], [-12.5, -0.33, 20.52], [-9.8, 0.77, 20.22]], "largest_force_eV_per_A": 0.016}, "run_times": ["structure search with the learned potential PET-MAD and D3 (156 atoms): 448 s on 16 vCPUs (AMD EPYC).", "r²SCAN+rVV10 relaxation of a slab in our DFT code, 6 runs (72 to 156 atoms): 76 to 701 s each on 16 vCPUs (AMD EPYC, Intel Xeon).", "r²SCAN+rVV10 single point of a slab in our DFT code, 3 runs (156 atoms): 221 to 250 s each on 60 vCPUs (AMD EPYC, Intel Xeon).", "r²SCAN+rVV10 single point of a slab in our DFT code, 4 runs (72 to 84 atoms): 41 to 141 s each on 16 vCPUs (AMD EPYC, Intel Xeon).", "r²SCAN+rVV10 relaxation of a slab in our DFT code (72 atoms): 197 s on 16 vCPUs (AMD EPYC)."]}